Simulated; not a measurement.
{"film": "borophosphosilicate glass with three B and two P to 14 Si", "gas": "CH₄", "method": "Plane-wave PAW DFT in VASP 6.6.1, at Γ, in fixed periodic cells with one neutral molecule or atom of the gas. The learned potential PET-MAD-S 1.6, with D3, proposed the sites and paths, and chose the optimiser's steps. Any structure here was then relaxed on r²SCAN+rVV10's own forces, with a cutoff of 400 eV and VASP's standard PAW datasets for most non-metals. Those settings also gave the vibrations, and leave multiple bonds such as N₂'s about 1% too long. Energies are single points at those structures, with more accurate datasets and a cutoff of 600 eV, in r²SCAN+rVV10, rev-vdW-DF2, PBE0-D3(BJ) and r²SCAN. The last lacks long-range dispersion, and any of them may prefer another site or path than the first's. Spin is assumed to be absent. Energies have no zero-point or thermal term, unless they say so.", "cells": "The film is modelled by 5 periodic cells, with no surface, which were chosen from 12 for a low energy and a wide gap. Each was built from chosen groups, with no dangling bond, by Wooten, Winer and Weaire's bond switching on our own rough springs, at a chosen 2.18 g/cm³, so its chemistry is assumed, and a deposited film has more defects. The learned potential PET-MAD-S 1.6 then relaxed each, with or without a brief anneal, and kept whichever of 40 or more local disturbances lowered it, and r²SCAN+rVV10 relaxed it to zero stress. This case tried 5 of them, with their atoms relaxed again in VASP.", "check_against_measurements": "This case has no verdict of its own. r²SCAN+rVV10's medians, with zero-point energy, were compared with measurements by marks that were set beforehand. Plain, melt-quenched amorphous SiO₂ passes, against silica glass. For He, Ne, H₂, O₂, Ar and N₂ the barriers to diffusion are off by 0.11 eV (14%) on average, and the permeabilities, at 200 to 1,000 °C, by a factor of 5. With Kr too, the permeabilities' activation energies are off by 0.16 eV (19%). Ar's barriers are too high, and O₂'s and N₂'s too low. SiO₂ of ordinary density that was built by bond switching is too open: its permeabilities are about 30 times too high, and their activation energies just miss their mark of 25%. A looser set of four barriers to diffusion, whose real films may differ from these cells, is off by 44%, and misses its mark of 35%. He's in amorphous ZrSiO₄ is within 1%, and water's is too low by under 10% in SiO₂ and by about a quarter in porous SiCOH, but H₂'s in hydrogenated carbon is six times too high. Against membranes that probably have pores or defects, with no mark, the activation energies of He and H₂ in SiC:H are six to eight times too high, and in the most methylated SiCOH, He's is about 20% too high and CO₂'s a third of the measured one. So a deposited film may pass a gas far more easily than these cells do.", "known_errors": "These are of the barrier to permeation in r²SCAN+rVV10, with percentages of the values' mean size. A case's cells scatter by 0.42 eV (37%) on average, as a standard deviation, so a median of five is itself rough. In cells of 22 films, nearly all of light elements, eight k-points or single points in a second code (our DFT code) each moved it by under 0.01 eV (under 1%) on average. Relaxing at the final settings moved it by 0.02 eV (1%), mostly through one cell that fell by a fifth. In the learned potential, eight copies of the cell with one molecule lowered it by 0.04 eV (3%) on average, and by up to 0.12 eV, in the 20 that converged. A harder search from another seed gave the same value, to 0.03 eV, in 24 of 28 cells, a lower one in two, a higher one in one, and no path in one. ", "film_alone": {"atoms_in_a_cell": {"Si": 28, "B": 6, "P": 4, "O": 75}, "density_g_per_cm3": 2.26, "median_gap_at_Γ_eV": {"r²SCAN+rVV10": 5.76, "rev-vdW-DF2": 5.02, "PBE0-D3(BJ)": 7.77, "r²SCAN": 5.89}}, "definitions": "A cell's path is the lowest that was found on which the gas can go on without end, in any one direction, through the periodic film. A window is a narrow place between two voids, and a top is a maximum of the energy along a path. The barrier to permeation is the highest top's energy minus the free gas's, and is negative where the whole path lies below that. The barrier to diffusion is that top's energy minus the cell's lowest site's, for a gas that has come to equilibrium among the sites. The gas has to stay whole, with no new covalent bond, though it may bind to a metal's ion, and H₂O, NH₃, HF and H₂ to any cation. Nothing here includes pinholes, cracks, grain boundaries, pores wider than a cell or transport after a reaction, any of which can carry far more in a real film. The potential searched the windows, dropping any hop in which the gas reacts, and it alone shows that a path joins up. DFT converged those of its tops that could be the highest, and their rivals, and then relaxed to both sides of the highest. A ring is a loop of the film's bonds at that top. The gas is followed in straight lines from the top to the minima on both sides, and may cross the smallest ring well before or after the top, which counts only if that ring is still whole. A larger ring is also named if one was found around the gas at the top. A top's lowest vibration is taken for the one along the path, and is left out. The gas's vibrations are harmonic, with the film held. One whose force constant is negative or under 0.05 eV/Å² is listed as soft, and is raised to that wherever it's used. The film's strain energy is that of its atoms as they stand, with the gas taken away, minus the relaxed film's. Two of the film's atoms count as bonded up to 0.33 Å beyond their covalent radii's sum, but not a metal to a metal, Si or Ge, nor two cations that only share an edge. A bond is listed as broken or made only if their distance also changes by more than 0.5 Å.", "cells_with_a_value": 5, "doubts": ["Some of these results are doubtful; see the notes after them."], "median_barrier_to_permeation_eV": {"r²SCAN+rVV10": 1.26, "rev-vdW-DF2": 1.35, "PBE0-D3(BJ)": 1.31, "r²SCAN": 1.55}, "methods_with_dispersion_agree_on_that": {"on_the_sign": true, "spread_eV": 0.09, "as_a_percent_of_r²SCAN+rVV10's": 7}, "median_barrier_to_diffusion_eV": {"r²SCAN+rVV10": 1.49, "rev-vdW-DF2": 1.55, "PBE0-D3(BJ)": 1.51, "r²SCAN": 1.5}, "r²SCAN+rVV10's_medians_with_the_gas's_zero-point_energy_eV": {"permeation": 1.41, "diffusion": 1.57}, "rough_permeability": {"about": "By transition-state theory at each cell's highest top alone: (kT/h) × (q_top/q_gas) × exp(−E/kT) × L²/(3V) ÷ RT. E is the barrier to permeation with no zero-point energy, L the path's repeat and V the cell's volume. q_top is the partition function of the gas's vibrations there, less the lowest, and q_gas the free ideal gas's in a unit volume, both from the bottoms of their wells. Every method takes r²SCAN+rVV10's vibrations. For a dilute gas, the flux through a film is this times the difference in pressure, divided by the thickness. It leaves out other paths and tops, tunnelling, the film's own motion and any change in the film on heating. It's therefore uncertain by a power of ten at best, and by many where the barrier is high, the film is cold or the cells differ.", "median_log10_of_mol_per_m_s_Pa": {"25 °C": {"r²SCAN+rVV10": -38.5, "rev-vdW-DF2": -40.0, "PBE0-D3(BJ)": -39.2, "r²SCAN": -43.4}, "200 °C": {"r²SCAN+rVV10": -29.8, "rev-vdW-DF2": -30.8, "PBE0-D3(BJ)": -30.3, "r²SCAN": -32.9}, "400 °C": {"r²SCAN+rVV10": -25.3, "rev-vdW-DF2": -26.0, "PBE0-D3(BJ)": -25.7, "r²SCAN": -27.5}, "900 °C": {"r²SCAN+rVV10": -20.7, "rev-vdW-DF2": -21.1, "PBE0-D3(BJ)": -20.9, "r²SCAN": -21.9}}, "r²SCAN+rVV10's_in_each_cell": {"25 °C": [-38.5, -52.7, -51.1, -32.1, -31.6], "200 °C": [-29.8, -39.0, -37.8, -25.4, -25.4], "400 °C": [-25.3, -32.0, -31.0, -21.9, -22.2], "900 °C": [-20.7, -24.9, -24.0, -18.2, -18.8]}}, "by_cell": {"cell 1": {"search": "The potential tried 73 windows and relaxed 40 hops among 36 sites, in 35,580 force calls. The path repeats after 16.4 Å. DFT was run at 1 of its 7 tops, and at 1 of rival paths.", "highest_top": {"energy_above_the_free_gas_eV": {"r²SCAN+rVV10": 1.26, "rev-vdW-DF2": 1.35, "PBE0-D3(BJ)": 1.31, "r²SCAN": 1.55}, "r²SCAN+rVV10": {"it_is": "a converged saddle", "zero-point_energy_above_the_free_gas's_eV": 0.14, "gas's_wavenumbers_per_cm": [200, 290, 360, 420, 520, 1330, 1350, 1370, 1570, 1600, 3080, 3190, 3280, 3290], "gas's_bonds_Å": [1.075, 1.076, 1.086, 1.087], "nearest_contacts_Å": "H···O 2.10, H···O 2.13, H···O 2.29, H···O 2.29, H···O 2.29, H···Si 2.34", "gas's_Bader_charge": 0.0, "from_its_centre_to_the_untouched_film's_nearest_atom_Å": 1.93, "film's_largest_move_Å": "O 0.79", "film's_strain_energy_eV": 0.65, "film's_bonds_changed": "none", "gas's_atoms_from_its_centre_Å": "C 0.00 0.00 0.00; H 1.00 0.41 -0.16; H -0.45 0.46 0.88; H 0.02 -1.06 0.13; H -0.58 0.16 -0.89", "film's_atoms_within_4_Å_of_that_centre": "O 1.87 -1.63 1.02; O -0.66 2.05 -1.79; O 1.78 -1.74 -1.40; O -2.61 -0.71 1.02; Si -2.04 1.98 -0.95; B -2.94 -0.61 -0.29; O -0.63 -2.13 2.05; O -2.83 0.57 -0.97; O 0.97 0.29 -2.90; O -1.79 2.48 0.59; P 2.78 -1.74 -0.22; Si 0.94 -2.44 2.10; O -1.53 1.15 2.78; Si 1.29 -1.27 -2.88; O 3.48 -0.33 -0.27; Si 0.25 1.71 -3.09; Si -2.23 -1.93 2.02; P -2.15 2.28 2.09; O -0.04 -2.11 -3.20; O -3.41 -1.71 -0.96"}}, "barrier_to_diffusion_eV": {"r²SCAN+rVV10": 1.49, "rev-vdW-DF2": 1.55, "PBE0-D3(BJ)": 1.51, "r²SCAN": 1.5}, "the_step_across_that_top_in_r²SCAN+rVV10": {"gas's_move_Å": 5.0, "film's_largest_move_Å": 0.5, "smallest_ring_found_that_the_gas_passes_through": "Si₅BPO₇", "top_above_the_minima_on_its_two_sides,_at_the_relaxations'_settings_eV": [1.48, 0.64]}}, "cell 2": {"search": "The potential tried 74 windows and relaxed 67 hops among 37 sites, in 57,997 force calls. The path repeats after 11.6 Å. DFT was run at 2 of its 6 tops, and at 8 of rival paths.", "highest_top": {"energy_above_the_free_gas_eV": {"r²SCAN+rVV10": 2.03, "rev-vdW-DF2": 2.12, "PBE0-D3(BJ)": 2.1, "r²SCAN": 2.35}, "r²SCAN+rVV10": {"it_is": "a converged saddle", "zero-point_energy_above_the_free_gas's_eV": 0.18, "gas's_wavenumbers_per_cm": [300, 370, 410, 490, 640, 1330, 1350, 1390, 1560, 1610, 3090, 3230, 3320, 3390], "gas's_bonds_Å": [1.065, 1.072, 1.08, 1.087], "nearest_contacts_Å": "H···O 2.14, H···O 2.15, H···B 2.24, H···Si 2.26, H···O 2.27, H···O 2.30", "gas's_Bader_charge": 0.0, "from_its_centre_to_the_untouched_film's_nearest_atom_Å": 1.94, "film's_largest_move_Å": "O 0.67", "film's_strain_energy_eV": 0.89, "film's_bonds_changed": "none", "gas's_atoms_from_its_centre_Å": "C 0.00 0.00 0.00; H 1.01 0.41 -0.02; H -0.69 0.59 -0.58; H -0.39 -0.05 1.00; H 0.02 -0.99 -0.38", "film's_atoms_within_4_Å_of_that_centre": "O -0.14 2.44 0.82; O 0.28 -2.29 1.30; B 0.27 1.86 1.98; O 1.13 -0.38 -2.46; O -2.00 -1.89 0.25; O 0.69 2.04 -1.80; O -0.66 1.18 2.74; O -1.03 0.68 -2.85; Si 0.74 -1.98 -2.28; P 0.49 0.99 -2.95; Si 0.20 3.09 -0.63; O -0.84 -2.21 -2.10; P -1.26 -2.49 1.50; O 1.52 -2.65 -1.02; O -1.56 -1.39 2.56; Si -2.27 -2.10 -1.36; Si 1.60 -2.93 0.58; O 1.58 1.94 2.33; Si -0.81 -0.26 3.47; O -3.00 -0.77 -1.95; O 2.93 -2.25 1.16"}}, "barrier_to_diffusion_eV": {"r²SCAN+rVV10": 2.32, "rev-vdW-DF2": 2.39, "PBE0-D3(BJ)": 2.4, "r²SCAN": 2.38}, "the_step_across_that_top_in_r²SCAN+rVV10": {"gas's_move_Å": 5.0, "film's_largest_move_Å": 1.3, "smallest_ring_found_that_the_gas_passes_through": "Si₄BP₂O₇", "top_above_the_minima_on_its_two_sides,_at_the_relaxations'_settings_eV": [1.71, 1.67]}}, "cell 3": {"search": "The potential tried 74 windows and relaxed 55 hops among 38 sites, in 43,285 force calls. The path repeats after 16.3 Å. DFT was run at 4 of its 19 tops, and at 3 of rival paths.", "highest_top": {"energy_above_the_free_gas_eV": {"r²SCAN+rVV10": 1.99, "rev-vdW-DF2": 2.19, "PBE0-D3(BJ)": 1.98, "r²SCAN": 2.31}, "r²SCAN+rVV10": {"it_is": "a converged saddle", "zero-point_energy_above_the_free_gas's_eV": 0.16, "gas's_wavenumbers_per_cm": [190, 330, 420, 450, 530, 1320, 1360, 1370, 1580, 1590, 3100, 3230, 3260, 3380], "gas's_bonds_Å": [1.067, 1.078, 1.078, 1.087], "nearest_contacts_Å": "H···O 2.03, H···B 2.06, H···O 2.06, H···Si 2.23, H···O 2.26, H···O 2.26", "gas's_Bader_charge": 0.0, "from_its_centre_to_the_untouched_film's_nearest_atom_Å": 1.98, "film's_largest_move_Å": "O 2.35", "film's_strain_energy_eV": 1.01, "film's_bonds_changed": {"broken": {"B–O": 1}, "made": {"B–O": 1}}, "gas's_atoms_from_its_centre_Å": "C -0.01 0.00 0.00; H -0.83 -0.65 0.28; H -0.23 1.03 0.19; H 0.25 -0.17 -1.04; H 0.87 -0.18 0.60", "film's_atoms_within_4_Å_of_that_centre": "O 0.85 -2.12 1.29; O 1.96 -1.64 -1.11; O 0.93 2.34 -1.25; B -2.02 1.78 0.84; O -0.59 -0.41 2.76; Si -0.64 2.32 -1.58; O -1.09 1.05 -2.46; O -1.58 2.47 -0.26; O -1.34 1.73 2.02; B -0.81 0.92 2.99; Si 1.88 -2.62 0.19; O 3.06 0.80 -0.75; Si 0.09 -1.88 2.68; B -1.21 -0.17 -3.06; Si 2.88 -0.48 -1.73; O -1.62 -2.92 -0.62; Si 2.49 2.30 -0.82; O -3.24 1.13 0.81; O -0.17 -0.82 -3.67; O 2.21 0.13 -3.06; O 2.67 2.89 0.65"}}, "barrier_to_diffusion_eV": {"r²SCAN+rVV10": 2.27, "rev-vdW-DF2": 2.41, "PBE0-D3(BJ)": 2.25, "r²SCAN": 2.31}, "the_step_across_that_top_in_r²SCAN+rVV10": {"gas's_move_Å": 4.1, "film's_largest_move_Å": 0.6, "smallest_ring_found_that_the_gas_passes_through": "Si₅B₂O₇", "top_above_the_minima_on_its_two_sides,_at_the_relaxations'_settings_eV": [1.07, 1.69]}}, "cell 4": {"search": "The potential tried 73 windows and relaxed 23 hops among 34 sites, in 24,867 force calls. The path repeats after 16.2 Å. DFT was run at 3 of its 15 tops, and at 2 of rival paths.", "highest_top": {"energy_above_the_free_gas_eV": {"r²SCAN+rVV10": 1.0, "rev-vdW-DF2": 0.95, "PBE0-D3(BJ)": 1.04, "r²SCAN": 1.29}, "r²SCAN+rVV10": {"it_is": "a converged saddle", "zero-point_energy_above_the_free_gas's_eV": 0.07, "gas's_wavenumbers_per_cm": [130, 160, 220, 240, 300, 1290, 1310, 1320, 1530, 1540, 3040, 3140, 3150, 3210], "gas's_bonds_Å": [1.084, 1.09, 1.091, 1.091], "nearest_contacts_Å": "H···O 2.45, H···O 2.58, H···O 2.64, H···O 2.65, H···O 2.65, H···O 2.66", "gas's_Bader_charge": 0.01, "from_its_centre_to_the_untouched_film's_nearest_atom_Å": 2.88, "film's_largest_move_Å": "O 1.32", "film's_strain_energy_eV": 1.19, "film's_bonds_changed": {"broken": {"Si–O": 1}, "made": {"Si–O": 1}}, "gas's_atoms_from_its_centre_Å": "C 0.00 0.00 0.00; H 0.34 0.54 -0.88; H -0.91 0.46 0.38; H 0.76 0.03 0.78; H -0.20 -1.03 -0.28", "film's_atoms_within_4_Å_of_that_centre": "O 0.60 2.91 0.27; O -2.27 -0.15 -1.95; O -0.78 -2.39 1.83; O 2.82 1.51 0.00; O -2.72 -1.71 0.15; O -0.58 -2.35 -2.31; O 1.69 -2.66 -1.21; O 3.48 -1.04 -0.19; Si 2.16 2.96 -0.17; Si 3.62 0.31 0.70; O 3.02 0.10 2.18; Si -3.27 -1.24 -1.31; Si -2.16 -2.84 1.14; O 1.10 -1.38 3.32; O -1.14 1.17 -3.51; B -2.29 0.56 -3.11; P 0.65 -3.13 -2.29; Si 2.03 -0.09 3.42; Si 3.03 -2.57 -0.27"}}, "barrier_to_diffusion_eV": {"r²SCAN+rVV10": 1.29, "rev-vdW-DF2": 1.18, "PBE0-D3(BJ)": 1.31, "r²SCAN": 1.33}, "the_step_across_that_top_in_r²SCAN+rVV10": {"gas's_move_Å": 0.1, "film's_largest_move_Å": 2.1, "top_above_the_minima_on_its_two_sides,_at_the_relaxations'_settings_eV": [0.9, 1.17]}}, "cell 5": {"search": "The potential tried 71 windows and relaxed 22 hops among 25 sites, in 20,772 force calls. The path repeats after 16.9 Å. DFT was run at 3 of its 10 tops, and at 0 of rival paths.", "highest_top": {"energy_above_the_free_gas_eV": {"r²SCAN+rVV10": 0.89, "rev-vdW-DF2": 1.0, "PBE0-D3(BJ)": 0.93, "r²SCAN": 1.18}, "r²SCAN+rVV10": {"it_is": "a converged saddle", "zero-point_energy_above_the_free_gas's_eV": 0.12, "gas's_wavenumbers_per_cm": [200, 240, 350, 400, 410, 1310, 1330, 1350, 1530, 1570, 3050, 3150, 3190, 3310], "gas's_bonds_Å": [1.074, 1.085, 1.088, 1.09], "nearest_contacts_Å": "H···O 2.15, H···O 2.29, H···O 2.36, H···O 2.39, H···P 2.45, H···O 2.46", "gas's_Bader_charge": 0.01, "from_its_centre_to_the_untouched_film's_nearest_atom_Å": 2.22, "film's_largest_move_Å": "O 0.67", "film's_strain_energy_eV": 0.52, "film's_bonds_changed": "none", "gas's_atoms_from_its_centre_Å": "C 0.00 0.00 0.00; H -0.72 0.31 -0.73; H 0.13 -1.07 -0.16; H -0.39 0.23 0.99; H 0.95 0.52 -0.13", "film's_atoms_within_4_Å_of_that_centre": "O 1.09 -1.11 2.12; O 0.47 1.13 -2.60; O 0.23 2.81 -0.65; O -1.53 -2.00 1.56; O -1.97 -0.53 -2.26; P -0.25 2.38 -1.95; Si -0.02 -2.29 2.08; O -1.81 2.02 -2.00; O 0.59 -3.37 1.05; P -2.72 0.72 -2.28; Si 2.70 -1.18 2.17; O 1.52 2.24 2.60; O 3.43 -1.53 0.78; Si 0.27 0.24 -3.97"}}, "barrier_to_diffusion_eV": {"r²SCAN+rVV10": 1.21, "rev-vdW-DF2": 1.25, "PBE0-D3(BJ)": 1.22, "r²SCAN": 1.23}, "the_step_across_that_top_in_r²SCAN+rVV10": {"gas's_move_Å": 3.9, "film's_largest_move_Å": 0.7, "smallest_ring_found_that_the_gas_passes_through": "Si₇BP₃O₁₁", "top_above_the_minima_on_its_two_sides,_at_the_relaxations'_settings_eV": [0.51, 0.94]}}}, "notes_on_the_results": {"doubts": ["At cell 3's highest top, the film has settled 0.64 eV below its first form, even with the gas taken out, so that energy counts from the settled film.", "Across cell 4's highest top the gas's centre moves only 0.1 Å, so there it only turns or shifts, and a lower path may avoid that.", "At cell 4's highest top, the film has settled 0.28 eV below its first form, even with the gas taken out, so that energy counts from the settled film."]}, "run_times": ["r²SCAN+rVV10 relaxation and vibrations of the free gas, in VASP (5 atoms): 632 s on 16 vCPUs (Intel Xeon).", "single points in r²SCAN+rVV10, then rev-vdW-DF2, then r²SCAN, then PBE0-D3(BJ), in VASP, 18 runs (5 to 118 atoms): 166 to 2,111 s each on 16 vCPUs (AMD EPYC, Intel Xeon).", "r²SCAN+rVV10 relaxation of the film alone, in VASP, 12 runs (113 atoms): 188 to 1,598 s each on 16 vCPUs (AMD EPYC, Intel Xeon).", "the search for sites and paths with the learned potential PET-MAD-S 1.6, 5 runs (118 atoms): 3,928 to 10,481 s each on 16 vCPUs (AMD EPYC).", "r²SCAN+rVV10 relaxation of the gas at a site, in VASP, 17 runs (118 atoms): 165 to 475 s each on 16 vCPUs (AMD EPYC, Intel Xeon).", "r²SCAN+rVV10 search for the saddle at a top, in VASP, 27 runs (118 atoms): 317 to 2,436 s each on 16 vCPUs (AMD EPYC, Intel Xeon).", "r²SCAN+rVV10 relaxations from both sides of the highest top, in VASP, 5 runs (118 atoms): 1,395 to 2,339 s each on 16 vCPUs (AMD EPYC).", "single points in r²SCAN+rVV10, in VASP, 10 runs (113 atoms): 216 to 403 s each on 16 vCPUs (AMD EPYC, Intel Xeon).", "r²SCAN+rVV10 vibrations of the gas in the held film, in VASP, 10 runs (118 atoms): 1,360 to 2,270 s each on 16 vCPUs (AMD EPYC, Intel Xeon)."]}